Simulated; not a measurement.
{"formula": "Au5Zn2Ga2", "space_group": "C2/m", "property": "electric field gradients and quadrupole couplings", "method": {"name": "r²SCAN", "program": "dft", "known_error": "These runs use's own PAW data, which differ from the ground state's."}, "notes": ["The gradients are for atoms at rest. Vzz is the tensor's principal value of largest size. A coupling is the size of eQVzz/h, for the isotope's tabulated quadrupole moment Q (Stone, IAEA, INDC(NDS)-0833, 2021). A site's number counts its element's sites in the structure's order.", "Spin–orbit coupling is left out, which can move the gradients at and beside Au. In our tests it moved some heavy elements' by next to nothing, and Bi's in Bi₂Se₃ by over half."], "caution": "Some of these results are doubtful; see the notes after them.", "values": {"sites": {"Au1": {"Vzz_1e21_V_per_m2": -29.3, "asymmetry": 0.56, "Vzz_axis": "towards a neighbouring Au", "isotope": "197Au", "quadrupole_coupling_size_MHz": 387, "highest_NQR_line_MHz": 204}, "Au2": {"Vzz_1e21_V_per_m2": -19.6, "asymmetry": 0.5, "Vzz_axis": "towards a neighbouring Au", "isotope": "197Au", "quadrupole_coupling_size_MHz": 259, "highest_NQR_line_MHz": 135}, "Au3": {"Vzz_1e21_V_per_m2": -18.5, "asymmetry": 0.4, "Vzz_axis": "towards a neighbouring Zn", "isotope": "197Au", "quadrupole_coupling_size_MHz": 245, "highest_NQR_line_MHz": 126}, "Zn": {"Vzz_1e21_V_per_m2": 3.49, "asymmetry": 0.98, "isotope": "67Zn", "quadrupole_coupling_size_MHz": 10.3, "highest_NQR_line_MHz": 2.73}, "Ga": {"Vzz_1e21_V_per_m2": -4.37, "asymmetry": 0.18, "isotope": "69Ga", "quadrupole_coupling_size_MHz": 18.1, "highest_NQR_line_MHz": 9.09}}}, "structure": {"cell": {"a": 13.57, "b": 3.555, "c": 6.77, "beta": 92.51}, "sites": [["Au", "2a", 0, 0, 0], ["Au", "4i", 0.1706, 0, 0.7813], ["Au", "4i", 0.3444, 0, 0.5647], ["Zn", "4i", 0.4766, 0, 0.2966], ["Ga", "4i", 0.1796, 0, 0.1647]], "relaxed_in": "r²SCAN", "starting_structure": "a calculated one from the Alexandria database"}, "ground_state": {"method": "r²SCAN", "program": "dft", "energy_above_hull_meV_per_atom": 25, "magnetic_order": "none"}, "notes_on_the_results": {"notes": ["By Löwdin's projections in the DFT code, Au1's d orbitals hold 9.72 electrons, and dxy + dx²−y² − (dxz + dyz)/2 − dz² is +0.04, with z along the axis of Vzz; Au2's d orbitals hold 9.68 electrons, and dxy + dx²−y² − (dxz + dyz)/2 − dz² is +0.02, with z along the axis of Vzz; Au3's d orbitals hold 9.69 electrons, and dxy + dx²−y² − (dxz + dyz)/2 − dz² is +0.03, with z along the axis of Vzz. These counts move charge from anions to cations, so they compare only between sites with like neighbours, and to about 0.03 electron. A positive imbalance makes Vzz more positive, but uneven p orbitals, which aren't counted, often outweigh it.", "The gradient at Au1, Au2 and Au3 is less sure than the known error says. Those of linear gold(I) were 11 to 38% too small, and those of square-planar gold(III) up to 1.9 mm/s off, most of all where the measured one is near zero.", "At Zn and Ga, a coarser mesh of k-points may change the gradient by up to a quarter, or by 0.04 × 10²¹ V/m² where it is small.", "Where the asymmetry is near 1, Vzz's sign and axis say little.", "The remaining notes are on the crystal's structure and ground state.", "The crystal's relaxation moved far from the starting structure."]}, "run_times": {"this_property": ["r²SCAN single point with electric field gradients (9 atoms, 2,520 k-points): 24 s on 16 vCPUs (AMD EPYC).", "r²SCAN single point with electric field gradients on a coarser k-mesh as a check (9 atoms, 1,250 k-points): 1.9 min on 4 vCPUs (Intel Xeon).", "r²SCAN single point (9 atoms, 600 k-points): 16 s on 16 vCPUs (AMD EPYC).", "Together these used 18 vCPU-minutes."]}}